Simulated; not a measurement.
{"material": "amorphous AlLuO₃ on 4H-SiC", "family": "amorphous insulators on GaN and silicon carbide", "design": {"channel": "4H-SiC", "host": "Lu", "guest": "Al", "share": 0.5, "nitrogen": 0}, "what": "one cell of amorphous AlLuO₃", "formula": "Al22Lu22O66", "method": "Quenched from the melt with the learned potential PET-MAD, which also gave the vibrations, and relaxed with its cell in r²SCAN (our DFT code). The gap with vibrations is from one snapshot, so its difference from the gap at rest is noisy. A gap is at Γ. It passes over one filled level for every 20 anions, and up to as many empty ones that are spread over fewer than ten atoms. The optical permittivity is from r²SCAN in VASP.", "check_against_measurements": {"summary": "Barriers for holes were compared with 18 photoemission values from three groups, mostly of simple oxides on GaN. A change of insulator within one group's values was 0.63 eV off, against 1.03 eV for predicting no change, but among the metal oxides alone it was hardly better than predicting no change. Barriers for electrons failed the same check (1.6 eV off, no better than no change), and oxynitrides, the interface's own dipole and the other properties are unchecked.", "properties": {"barrier for holes": {"bar": "missed, with an error in a change of 0.63 eV, where 0.5 was allowed and predicting no change gives 1.03", "least_change_taken_as_resolved": "0.65 eV"}}, "failed": {"barrier for electrons": "an error in a change of 1.63 eV, against a bar of 0.50 and 1.60 for predicting no change"}}, "known_limit": "Against 12 measured cases on GaN and SiC, ten of this method's conduction edges were within about 0.8 eV, as often high as low. MgO's was about 3 eV too low, and that of an oxide of Al and Ti 1.5 eV too high. So a change in the barrier for electrons between insulators was no better than predicting none.", "caveats": ["By our own rule, a cell is partly crystallised if its cations' strongest Bragg peak is over half a perfect crystal's. Glassy ones have 0.15 to 0.4 of it, and some lie between.", "The hybrid's gaps of these glasses can miss those of real films by about 2 eV either way. Silica's is 9.9 eV against a measured 8.9 (Afanas'ev and Stesmans, 2000), and MgO's barriers on GaN are 2.3 eV for holes and 0.1 for electrons, against a measured 1.2 and 2.8 (Supardan and colleagues, 2019)."], "quench_ps": 13.8, "partly_crystallised": false, "density_g_cm3": 6.673, "optical_permittivity_zz": 3.278, "gap_ev": {"r2scan": 4.211, "hse06": 5.375, "dielectric_dependent_pbe0": 6.649, "dielectric_dependent_pbe0_with_vibrations": 6.484}, "cations": {"Al": {"anions_around": 4.364, "median_bond_angstrom": 1.788}, "Lu": {"anions_around": 6.545, "median_bond_angstrom": 2.267}}, "largest_force_left_ev_angstrom": 0.044, "structure_from_learned_potential": {"lattice_angstrom": [[11.107, 0.0, 0.0], [0.0, 11.107, 0.0], [0.0, 0.0, 11.107]], "sites_fractional": [["O", 0.8054, 0.7886, 0.0482], ["Lu", 0.8949, 0.7283, 0.8889], ["O", 0.8926, 0.0852, 0.4507], ["O", 0.6461, 0.181, 0.2437], ["O", 0.0326, 0.6543, 0.9929], ["Lu", 0.4981, 0.2549, 0.3486], ["Lu", 0.4723, 0.9119, 0.5059], ["Lu", 0.7359, 0.0229, 0.3356], ["Al", 0.575, 0.133, 0.607], ["O", 0.2639, 0.2518, 0.6863], ["Al", 0.3797, 0.5302, 0.4009], ["O", 0.1989, 0.2714, 0.1626], ["O", 0.6192, 0.3926, 0.4046], ["O", 0.0932, 0.4382, 0.6802], ["O", 0.3133, 0.5306, 0.8027], ["O", 0.7562, 0.6681, 0.4293], ["Al", 0.1739, 0.4858, 0.5475], ["O", 0.9975, 0.3943, 0.913], ["Lu", 0.2776, 0.0188, 0.3071], ["O", 0.4088, 0.8819, 0.3316], ["Al", 0.824, 0.8096, 0.4568], ["Al", 0.6224, 0.6462, 0.5095], ["Al", 0.0371, 0.9859, 0.8574], ["O", 0.9973, 0.6262, 0.2481], ["O", 0.0914, 0.0242, 0.7082], ["O", 0.4132, 0.1301, 0.1884], ["O", 0.1072, 0.1326, 0.3367], ["Al", 0.5968, 0.2798, 0.9223], ["O", 0.5577, 0.0828, 0.4487], ["O", 0.5391, 0.9999, 0.6853], ["Lu", 0.276, 0.9382, 0.7364], ["Al", 0.105, 0.6391, 0.1316], ["O", 0.6027, 0.5467, 0.6355], ["O", 0.3639, 0.4063, 0.3051], ["O", 0.6271, 0.6464, 0.1905], ["Lu", 0.5968, 0.5499, 0.0233], ["O", 0.8073, 0.4307, 0.7331], ["Al", 0.558, 0.0861, 0.1466], ["O", 0.3784, 0.7978, 0.806], ["O", 0.9728, 0.3079, 0.1472], ["Al", 0.2412, 0.8695, 0.0384], ["O", 0.3669, 0.0547, 0.8696], ["O", 0.5821, 0.4321, 0.848], ["O", 0.2149, 0.7515, 0.1378], ["Lu", 0.0311, 0.1189, 0.1541], ["Al", 0.9343, 0.4115, 0.6323], ["Al", 0.1889, 0.2781, 0.3299], ["Al", 0.0048, 0.6799, 0.6054], ["O", 0.2062, 0.0056, 0.1233], ["O", 0.7201, 0.1859, 0.61], ["O", 0.6043, 0.9136, 0.8856], ["Lu", 0.4206, 0.734, 0.2045], ["O", 0.3216, 0.0333, 0.5667], ["Al", 0.2306, 0.7511, 0.448], ["Lu", 0.7762, 0.2977, 0.1616], ["O", 0.1355, 0.6418, 0.5203], ["O", 0.9302, 0.5515, 0.551], ["O", 0.319, 0.7903, 0.5766], ["Lu", 0.3537, 0.422, 0.114], ["O", 0.2991, 0.6524, 0.3432], ["O", 0.75, 0.3108, 0.9717], ["O", 0.8874, 0.9301, 0.8604], ["O", 0.7726, 0.7007, 0.733], ["Lu", 0.4118, 0.6531, 0.6897], ["Al", 0.6306, 0.5049, 0.284], ["O", 0.4055, 0.8503, 0.0416], ["O", 0.1617, 0.8866, 0.4018], ["O", 0.7173, 0.9102, 0.514], ["O", 0.9526, 0.8197, 0.5489], ["O", 0.3328, 0.5011, 0.5491], ["Lu", 0.1001, 0.2415, 0.7852], ["O", 0.1589, 0.8925, 0.9031], ["Al", 0.0937, 0.3591, 0.0516], ["Lu", 0.6634, 0.372, 0.5847], ["O", 0.5663, 0.6695, 0.8626], ["O", 0.482, 0.2625, 0.573], ["Lu", 0.7557, 0.9656, 0.0241], ["O", 0.7787, 0.5574, 0.9254], ["O", 0.3097, 0.2064, 0.4073], ["O", 0.1684, 0.4963, 0.0869], ["Lu", 0.1305, 0.5473, 0.8598], ["Lu", 0.3856, 0.3564, 0.8002], ["O", 0.6309, 0.9514, 0.1768], ["O", 0.5555, 0.2032, 0.7861], ["Al", 0.6817, 0.5725, 0.7824], ["O", 0.5589, 0.7623, 0.5956], ["Lu", 0.9438, 0.4865, 0.3688], ["O", 0.1216, 0.3972, 0.418], ["O", 0.8506, 0.3511, 0.4952], ["O", 0.5961, 0.12, 0.9939], ["O", 0.2153, 0.3191, 0.9313], ["O", 0.0376, 0.6788, 0.7568], ["Al", 0.3354, 0.1905, 0.5627], ["Al", 0.8613, 0.2004, 0.5477], ["Lu", 0.0492, 0.9931, 0.5088], ["Al", 0.4893, 0.8013, 0.9147], ["O", 0.5777, 0.4075, 0.1613], ["Al", 0.5258, 0.0556, 0.847], ["O", 0.8465, 0.0863, 0.1527], ["Lu", 0.8147, 0.7008, 0.2108], ["O", 0.4409, 0.3006, 0.9814], ["O", 0.0625, 0.1208, 0.9447], ["O", 0.7904, 0.4782, 0.2503], ["Lu", 0.2994, 0.1541, 0.022], ["Al", 0.8404, 0.4145, 0.891], ["O", 0.4186, 0.5893, 0.0725], ["O", 0.8457, 0.8613, 0.3109], ["Lu", 0.6916, 0.8668, 0.7016], ["O", 0.9591, 0.2464, 0.661], ["O", 0.5252, 0.5975, 0.3911]]}, "structure_after_r2scan": {"lattice_angstrom": [[11.171, -0.022, 0.044], [-0.022, 11.369, -0.197], [0.044, -0.197, 10.778]], "sites_fractional": [["O", 0.8088, 0.7932, 0.0488], ["Lu", 0.9006, 0.7299, 0.8882], ["O", 0.8883, 0.0822, 0.4502], ["O", 0.6453, 0.1815, 0.2449], ["O", 0.0298, 0.6502, 0.9964], ["Lu", 0.4982, 0.2583, 0.3514], ["Lu", 0.4839, 0.9117, 0.5089], ["Lu", 0.7322, 0.0231, 0.3371], ["Al", 0.578, 0.1383, 0.6153], ["O", 0.2621, 0.2502, 0.6907], ["Al", 0.3816, 0.532, 0.4001], ["O", 0.1923, 0.2676, 0.1683], ["O", 0.6211, 0.3954, 0.403], ["O", 0.093, 0.4401, 0.678], ["O", 0.3114, 0.5327, 0.8072], ["O", 0.7546, 0.6732, 0.4261], ["Al", 0.1724, 0.4934, 0.5452], ["O", 0.9916, 0.3932, 0.9187], ["Lu", 0.2829, 0.0165, 0.3118], ["O", 0.4096, 0.8806, 0.3327], ["Al", 0.8216, 0.8114, 0.4514], ["Al", 0.6247, 0.6485, 0.5109], ["Al", 0.0369, 0.9865, 0.8564], ["O", 0.9945, 0.6288, 0.2544], ["O", 0.092, 0.0245, 0.7049], ["O", 0.4119, 0.1286, 0.1866], ["O", 0.108, 0.1275, 0.3474], ["Al", 0.5922, 0.2786, 0.9199], ["O", 0.56, 0.0846, 0.451], ["O", 0.5558, 0.0003, 0.6868], ["Lu", 0.2756, 0.9318, 0.7331], ["Al", 0.1044, 0.6408, 0.1376], ["O", 0.6065, 0.5506, 0.6355], ["O", 0.37, 0.4044, 0.3068], ["O", 0.6255, 0.6436, 0.1863], ["Lu", 0.5885, 0.5421, 0.0185], ["O", 0.8124, 0.4367, 0.7263], ["Al", 0.5569, 0.0871, 0.1453], ["O", 0.3772, 0.7986, 0.8096], ["O", 0.9692, 0.3137, 0.1659], ["Al", 0.2401, 0.8681, 0.0391], ["O", 0.3693, 0.0459, 0.8721], ["O", 0.5773, 0.4247, 0.8399], ["O", 0.2125, 0.7522, 0.1369], ["Lu", 0.0301, 0.1212, 0.1602], ["Al", 0.9385, 0.4123, 0.6214], ["Al", 0.1873, 0.2699, 0.3382], ["Al", 0.0008, 0.6785, 0.5963], ["O", 0.2053, 0.0043, 0.1255], ["O", 0.7217, 0.1947, 0.6115], ["O", 0.6048, 0.9122, 0.8888], ["Lu", 0.4218, 0.7312, 0.2036], ["O", 0.3363, 0.0342, 0.5725], ["Al", 0.2341, 0.7529, 0.4484], ["Lu", 0.7689, 0.2982, 0.16], ["O", 0.1386, 0.6466, 0.5191], ["O", 0.9378, 0.5461, 0.5366], ["O", 0.3246, 0.7927, 0.5778], ["Lu", 0.3429, 0.4198, 0.1141], ["O", 0.3029, 0.651, 0.3415], ["O", 0.7468, 0.3135, 0.964], ["O", 0.8877, 0.9295, 0.8542], ["O", 0.776, 0.7044, 0.7323], ["Lu", 0.4124, 0.653, 0.6919], ["Al", 0.6304, 0.5043, 0.2819], ["O", 0.4039, 0.8474, 0.0466], ["O", 0.1662, 0.8859, 0.4067], ["O", 0.7137, 0.9102, 0.5102], ["O", 0.9475, 0.8184, 0.5489], ["O", 0.3307, 0.5086, 0.5514], ["Lu", 0.0968, 0.2407, 0.7872], ["O", 0.1539, 0.8915, 0.9018], ["Al", 0.0869, 0.3611, 0.0593], ["Lu", 0.6645, 0.3754, 0.5877], ["O", 0.5635, 0.6688, 0.8646], ["O", 0.4827, 0.2659, 0.5752], ["Lu", 0.758, 0.9631, 0.0254], ["O", 0.7752, 0.5598, 0.925], ["O", 0.3111, 0.2041, 0.4101], ["O", 0.1602, 0.4952, 0.103], ["Lu", 0.1265, 0.544, 0.8572], ["Lu", 0.3836, 0.3625, 0.7981], ["O", 0.6283, 0.956, 0.1743], ["O", 0.5494, 0.1967, 0.783], ["Al", 0.686, 0.5836, 0.7803], ["O", 0.5628, 0.7633, 0.6021], ["Lu", 0.9504, 0.4719, 0.3472], ["O", 0.1261, 0.3958, 0.4172], ["O", 0.8539, 0.3468, 0.4835], ["O", 0.5988, 0.1231, 0.9913], ["O", 0.2093, 0.3231, 0.9382], ["O", 0.0368, 0.6737, 0.7521], ["Al", 0.3399, 0.1871, 0.5677], ["Al", 0.8611, 0.2041, 0.5432], ["Lu", 0.043, 0.9906, 0.5064], ["Al", 0.4912, 0.8034, 0.9161], ["O", 0.5815, 0.4041, 0.1554], ["Al", 0.527, 0.0527, 0.8484], ["O", 0.8475, 0.0888, 0.1515], ["Lu", 0.8145, 0.6949, 0.207], ["O", 0.4352, 0.2975, 0.9798], ["O", 0.0644, 0.1204, 0.9475], ["O", 0.7886, 0.481, 0.2428], ["Lu", 0.2952, 0.1524, 0.0214], ["Al", 0.8371, 0.418, 0.8882], ["O", 0.4123, 0.5805, 0.0751], ["O", 0.8432, 0.8619, 0.3041], ["Lu", 0.7042, 0.8718, 0.7041], ["O", 0.9619, 0.2517, 0.6561], ["O", 0.5266, 0.5957, 0.3921]]}, "run_times": ["r²SCAN and HSE06 on the channel's crystal in our DFT code (8 atoms): 8 s on 16 vCPUs (Intel Xeon).", "melt, quench and vibrations of the glass with PET-MAD, 6 runs (110 atoms): 2,992 to 3,443 s each on 4 vCPUs (AMD EPYC).", "r²SCAN relaxation of the glass in our DFT code, 6 runs (110 atoms): 153 to 963 s each on 16 vCPUs (AMD EPYC, Intel Xeon).", "levels of the glass in our DFT code, once with HSE06 and twice with dielectric-dependent PBE0, 6 runs (110 atoms): 305 to 1,086 s each on 16 vCPUs (AMD EPYC, Intel Xeon).", "melt and quench of the insulator on the channel with PET-MAD, 10 runs (285 atoms): 688 to 1,460 s each on 16 vCPUs (AMD EPYC, Intel Xeon).", "r²SCAN relaxation of the stack in our DFT code, 10 runs (381 atoms): 177 to 743 s each on 16 vCPUs (AMD EPYC, Intel Xeon)."]}